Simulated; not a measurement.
{"formula": "TaNbNi", "space_group": "Ima2", "property": "plasma frequency and Fermi velocity", "method": {"name": "r²SCAN", "program": "The DFT code and BoltzTraP2 26.3.1", "known_error": "In our tests on 28 metals, its plasma frequencies missed the measured ones by 13% in the median and were mostly too high, most of all in the magnets Fe and FeSn, at 1.7 and 2.6 times the measured."}, "notes": ["BoltzTraP2 interpolated the bands from 911 irreducible k-points. The sums over the Fermi surface are at 300 K, without spin–orbit coupling. The plasma frequency is Drude's, unscreened. All electrons are taken to have one mean free path λ, which isn't calculated. Correlations that make electrons heavier are left out."], "structure": {"cell": {"a": 4.85, "b": 6.2, "c": 6.193}, "sites": [["Ta", "4b", 0.25, 0.1595, 0], ["Nb", "4b", 0.25, 0.6578, 0.1829], ["Ni", "4a", 0, 0, 0.3408]], "relaxed_in": "r²SCAN", "starting_structure": "a calculated one from the Alexandria database"}, "values": {"plasma_frequency_eV": 3.8, "rms_fermi_velocity_1e5_m_per_s": 2.93, "resistivity_times_mean_free_path_1e-16_ohm_m2": 10.6, "lowest_plasma_frequency_eV": 3.48, "highest_plasma_frequency_eV": 4.3, "resistivity_times_mean_free_path_along_best_axis_1e-16_ohm_m2": 8.67, "resistivity_times_mean_free_path_along_worst_axis_1e-16_ohm_m2": 12.2}, "ground_state": {"method": "r²SCAN", "program": "dft", "energy_above_hull_meV_per_atom": 3, "magnetic_order": "none"}, "notes_on_the_results": {"notes": ["The plasma frequency is 4.30 eV along a, 3.55 along c and 3.48 along b, with a root mean square of 3.80. On their own k-mesh, these sums have 1.00 states per eV and atom at the Fermi level.", "The resistivity times λ is 8.67 × 10⁻¹⁶ Ω m² along a, 11.8 along c and 12.2 along b, with a harmonic mean of 10.6."]}, "run_times": {"this_property": ["r²SCAN single point with band energies, 3 runs (6 atoms, 500 k-points): from 24 s (bands at 136 k-points) to 38 s (bands at 320 k-points) on 4 vCPUs (AMD EPYC), summing to 97 s.", "r²SCAN single point with band energies, 2 runs (6 atoms, 500 k-points): 10 s (bands at 390 k-points) and 13 s (bands at 911 k-points) on 16 vCPUs (AMD EPYC).", "BoltzTraP2, band interpolation and Boltzmann transport, 3 runs (6 atoms, 6 bands): from 3 s (136 irreducible k-points) to 5 s (911 irreducible k-points) on 4 vCPUs (AMD EPYC), summing to 11 s.", "Together these used 13 vCPU-minutes."]}}